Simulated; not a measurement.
{"property": "XPS core-level shifts at a defect", "host": "monoclinic HfO₂", "formula": "HfO2", "space_group": "P2_1/c", "defect": "Ag on a site of Hf", "symbol": "Ag_Hf(+1)", "charge": 1, "method": "Every value is calculated by DFT, and not measured, in the plane-wave PAW program VASP 6.6.1. The cell has 144 sites, on a lattice from r²SCAN in our DFT code, with one mean-value k-point, a cutoff of 410 eV and the PAW files Ag, Hf_sv_GW and O. The start is the lowest state of this charge in an earlier search of many sites, shapes and spins, in r²SCAN and HSE06. Its relaxation is in the meta-GGA r²SCAN, as a closed shell. That state's bonds, charges and core levels are used to choose at most three atoms, within 5.5 Å of the defect. On that structure, r²SCAN, the screened hybrid HSE06 and the GGA PBEsol give each one's binding energy as the difference of two total energies (ΔSCF), without and with a whole core hole. Its electron leaves the cell, the valence electrons relax, and the atoms and the other core electrons are held. The hole has no spin, and there is no spin–orbit coupling. Such an energy holds a constant of the PAW file, so only its shift is given, from a reference in the same supercell. Our own code aligns each cell with the perfect one by its far atoms' core levels, and takes out the potential of a charged defect's images, as Kumagai and Oba's point charges (Phys. Rev. B 89, 195205) in the crystal's calculated static permittivity. Bader charges are from critic2, with the smooth valence density summed in the whole density's basins, so they can differ from all-electron ones. The warm-ups start from neutral atoms' density, which in a charged cell draws a harmless warning from VASP's mixer (BRMIX).", "definitions": "A positive shift is to a higher binding energy. It's that between two peaks of one sample, with one Fermi level, in the limit of few defects. A defect that moves the Fermi level also moves all the peaks together, which isn't counted. A charged defect's own potential is counted, with no screening by free carriers or by a nearby defect of the other sign. The initial-state part is from the Kohn–Sham core level in the ground state, and the screening part is the rest, which is negative where the electrons screen the hole better than at the reference. The final state is the one that an SCF with a closed shell reached, and there are no satellites, widths or intensities. Few atoms lie beside a dilute defect, so a shift doesn't show that its peak could be seen. A small v is a vacancy.", "lab_check": "This method missed its lab check, whose mark was a mean miss of 25%. On 36 shifts of a host's atom with one or two known bonds changed, r²SCAN's mean miss was 0.63 eV, or 56% of the measured shifts' mean size (59% in HSE06 and 52% in PBEsol). Of the 34 that were measured at 0.3 eV or more, it gave 33 the right sign and 1 almost no shift, but it gave the smaller shift of Si–H in silicon the wrong sign. All are lines of O, C, Si, Ge or As, so no metal's line was checked, and none was measured at a lone defect in a bulk crystal. They are of the same bond at a surface, at an interface or in a film, where its strain, screening and charge differ. Our shift was too large in 13 of the 14 where our defect was charged (mostly O–H), and too small in 15 of the 22 where it was neutral. On 6 shifts between two forms of a guest, mostly in heavily doped or implanted samples, r²SCAN's mean miss was 2.55 eV (89%), with every sign right. Most of that miss is from two shifts in SiO₂ between forms of opposite charge, which it made about 2.5 times too large.", "known_error": "In our tests in r²SCAN, a cell about twice as large moved 35 shifts at 16 charged defects by a mean 0.02 eV (1.5% of their mean size) and at most 0.08, and 12 shifts at 6 neutral ones by a mean 0.04 eV (6%) and at most 0.15, at a deep defect in silicon. A cutoff of 600 eV with harder PAW files for the light elements moved 20 shifts by a mean 0.01 eV (0.7%). Like atoms' core levels in the perfect cells differ by up to 0.04 eV, and mostly by under 0.01, so a shift of under 0.1 eV means little. Searching 47 defects again, with three times the random moves, found a state that was over 0.1 eV lower at 5 of their 154 stable charges (3%), all in oxides.", "lines": [{"line": "Ag 3d", "atom": "Ag1", "which": "the defect's own Ag", "neighbours_in_r²SCAN": "6 O at 1.98 to 2.16 Å", "Bader_charge_in_r²SCAN_e": 1.46, "against": "the line of Ag_Hf(-3) in the same crystal", "no_value": {"r²SCAN": "With the core hole, a level was partly filled."}}, {"line": "O 1s", "atom": "O3", "which": "the O whose bonds the defect changes most, or one of several such, which is on or near a site of its own, 2.0 Å from the nearest part of the defect", "neighbours_in_r²SCAN": "1 Ag at 2.00 Å and 2 Hf at 2.09 to 2.12 Å", "Bader_charge_in_r²SCAN_e": -1.0, "against": "the line of O on the same kind of site in the perfect crystal", "no_value": {"r²SCAN": "With the core hole, the far atoms feel about half of the usual charge or less, by a rough test of ours. So unless a filled defect level is only polarised, the valence band may have given the defect much of an electron, leaving a hole spread over the cell, whose energy this cell can't give."}}, {"line": "O 1s", "atom": "O8", "which": "of the O at and around the defect, the one with the largest negative initial-state shift, which is on or near a site of its own, 2.8 Å from the nearest part of the defect", "neighbours_in_r²SCAN": "3 Hf at 2.06 to 2.12 Å", "Bader_charge_in_r²SCAN_e": -1.29, "against": "the line of O on the same kind of site in the perfect crystal", "shift_eV": {"r²SCAN": -0.51, "HSE06": -0.51, "PBEsol": -0.5}, "shift_from_the_mean_line_of_all_its_sites_eV": {"r²SCAN": -0.27, "HSE06": -0.25, "PBEsol": -0.26}, "agreement_between_methods": "The three methods agree on the sign. They span 0.01 eV, or 2% of their mean size.", "parts_in_r²SCAN_eV": {"initial_state": -0.45, "screening": -0.06}, "alignment_and_images_included_in_r²SCAN_eV": 0.13, "reference_sites_in_r²SCAN": [{"is_this_atom's": true, "share": 0.5, "neighbours": "4 Hf at 2.14 to 2.25 Å", "Bader_charge_e": -1.35, "shift_from_the_mean_eV": 0.24}, {"share": 0.5, "neighbours": "3 Hf at 2.04 to 2.14 Å", "Bader_charge_e": -1.29, "shift_from_the_mean_eV": -0.24}]}], "structure_in_r²SCAN": {"shape": "One Ag lies on a 7-fold site of Hf, with 6 O at 1.98 to 2.16 Å.", "largest_force_eV_per_Å": 0.02, "triplet_above_the_closed_shell_at_this_structure_and_k_point_eV": 0.69, "nearest_and_most_shifted_atoms": {"columns": "atom, x, y and z (Å from the defect's middle), Bader charge (e), and initial-state shift (eV; Ag 3d, Hf 4f and O 1s) from its own site in the perfect crystal, or for one of the defect's own atoms from its reference", "rows": ["Ag1 0.000 0.000 0.000 +1.46 +8.90", "O2 1.742 -0.942 0.078 -1.01 +1.48", "O3 0.691 0.791 1.704 -1.00 +1.71", "O4 1.002 1.544 -0.913 -1.04 +1.15", "O5 -1.108 -1.447 0.975 -1.14 +1.14", "O6 -1.620 1.175 0.719 -1.15 +0.93", "O7 -0.751 -1.240 -1.595 -1.15 +0.81", "O8 -1.373 1.303 -2.024 -1.29 -0.45", "Hf9 2.455 -0.342 2.009 +2.65 +0.25", "Hf10 -0.558 2.320 2.395 +2.66 +0.30", "Hf11 -2.761 -0.323 1.964 +2.65 +0.23", "Hf12 -2.309 -2.459 -0.667 +2.65 +0.16", "O13 1.199 -1.799 2.683 -1.29 +0.23", "Hf14 -2.298 2.684 -0.705 +2.67 +0.08", "O15 -3.485 -0.990 0.091 -1.29 +0.22", "Hf16 0.282 2.227 -2.846 +2.65 -0.02", "O17 3.918 -1.457 0.967 -1.31 +0.49"]}, "references": {"Ag_Hf(-3)": "One Ag lies on a 7-fold site of Hf, with 7 O at 2.25 to 2.52 Å."}, "primitive_cell_Å": ["5.1136 0.0000 -0.0068", "0.0000 5.1816 0.0000", "-0.8647 0.0000 5.2237"], "supercell_matrix": [[-1, 2, -1], [1, 2, 1], [2, -1, -1]], "nearest_image_Å": 12.4}, "run_times": ["r²SCAN relaxation in VASP, with core levels and a triplet's single point, 2 runs (144 atoms): 773 to 1,537 s each on 16 vCPUs (AMD EPYC).", "r²SCAN relaxation of the perfect cell in VASP, with core levels and Bader charges (144 atoms): 341 s on 16 vCPUs (AMD EPYC).", "r²SCAN single point in VASP, and its Bader charges in critic2, 3 runs (144 atoms): 256 to 274 s each on 16 vCPUs (AMD EPYC).", "r²SCAN single points without a core hole and with each, in VASP, from a semilocal warm-up, 3 runs (144 atoms): 441 to 2,890 s each on 16 vCPUs (AMD EPYC).", "HSE06 single point without a core hole, in VASP, from a semilocal warm-up, 2 runs (144 atoms): 1,096 to 2,265 s each on 16 vCPUs (AMD EPYC, Intel Xeon).", "HSE06 single point with a core hole, in VASP, from a semilocal warm-up, 3 runs (144 atoms): 1,254 to 2,048 s each on 16 vCPUs (AMD EPYC, Intel Xeon).", "PBEsol single points without a core hole and with each, in VASP, from a semilocal warm-up, 2 runs (144 atoms): 549 to 1,379 s each on 16 vCPUs (AMD EPYC).", "PBEsol single point without a core hole, in VASP, from a semilocal warm-up (144 atoms): 222 s on 16 vCPUs (AMD EPYC)."]}